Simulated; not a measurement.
{"formula": "BaAg2GeSe2S2", "space_group": "C2", "property": "electric field gradients and quadrupole couplings", "method": {"name": "r²SCAN+rVV10", "program": "dft", "known_error": "In our tests on 74 crystals, 83 quadrupole couplings of various elements lay typically 10% from the measured ones, and within 25% four times in five, though small ones can be far off."}, "notes": ["The gradients are for atoms at rest. Vzz is the tensor's principal value of largest size. A coupling is the size of eQVzz/h, for the isotope's tabulated quadrupole moment Q (Stone, IAEA, INDC(NDS)-0833, 2021).", "The remaining notes are on the crystal's structure and ground state.", "r²SCAN+rVV10 puts Cu's and Ag's filled d levels too high, so such a compound's gap is typically 0.6 to 1.1 eV too narrow, and can close."], "structure": {"cell": {"a": 10.665, "b": 6.97, "c": 6.965, "beta": 130.15}, "sites": [["Ag", "4c", 0.2494, 0, 0.2636], ["Ba", "2a", 0, 0.5124, 0], ["Ge", "2b", 0, 0.9894, 0.5], ["Se", "4c", 0.1561, 0.1923, 0.8527], ["S", "4c", 0.1586, 0.8083, 0.4717]], "relaxed_in": "r²SCAN+rVV10", "starting_structure": "a calculated one from the Open Quantum Materials Database"}, "values": {"sites": {"Ag": {"Vzz_1e21_V_per_m2": 11.2, "asymmetry": 0.03}, "Ba": {"Vzz_1e21_V_per_m2": -2.48, "asymmetry": 0.23, "isotope": "137Ba", "quadrupole_coupling_size_MHz": 14.2, "highest_NQR_line_MHz": 7.14}, "Ge": {"Vzz_1e21_V_per_m2": 1.8, "asymmetry": 0.22, "isotope": "73Ge", "quadrupole_coupling_size_MHz": 8.51, "highest_NQR_line_MHz": 1.41}, "Se": {"Vzz_1e21_V_per_m2": 28.8, "asymmetry": 0.65}, "S": {"Vzz_1e21_V_per_m2": 12.6, "asymmetry": 0.66, "Vzz_axis": "towards a neighbouring Ge", "isotope": "33S", "quadrupole_coupling_size_MHz": 21.2, "highest_NQR_line_MHz": 11.4}}}, "ground_state": {"method": "r²SCAN+rVV10", "program": "dft", "energy_above_hull_meV_per_atom": 7, "magnetic_order": "none"}, "notes_on_the_results": {"notes": ["By Löwdin's projections, S's p orbital along the axis of Vzz holds 1.32 electrons, and the two across it 1.71 each on average. These counts move charge from anions to cations, so they compare only between sites with like neighbours, and to about 0.03 electron. In our tests such counts followed large changes of a gradient, but not always those of about 10%."]}, "run_times": {"this_property": ["r²SCAN+rVV10 single point with electric field gradients (8 atoms, 192 k-points): 31 s on 4 vCPUs (AMD EPYC).", "r²SCAN+rVV10 single point (8 atoms, 192 k-points): 39 s on 4 vCPUs (AMD EPYC).", "Together these used 4.7 vCPU-minutes."]}}